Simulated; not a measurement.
{"formula": "La2CdB10O19", "space_group": "C2", "property": "band gap", "method": {"name": "HSE06, without phonons or spin–orbit coupling, but for the values that name the coupling", "program": "dft"}, "structure": {"cell": {"a": 11.077, "b": 6.566, "c": 9.066, "beta": 91.43}, "sites": [["La", "4c", 0.1637, 0, 0.6387], ["Cd", "2a", 0, 0.1902, 0], ["B", "4c", 0.0367, 0.6764, 0.3354], ["B", "4c", 0.0653, 0.3081, 0.3721], ["B", "4c", 0.1169, 0.4386, 0.7717], ["B", "4c", 0.1707, 0.9885, 0.288], ["B", "4c", 0.2337, 0.9784, 0.0237], ["O", "2b", 0, 0.2353, 0.5], ["O", "4c", 0.0187, 0.2894, 0.755], ["O", "4c", 0.0687, 0.8768, 0.3609], ["O", "4c", 0.0748, 0.6445, 0.7238], ["O", "4c", 0.1088, 0.5224, 0.3853], ["O", "4c", 0.1451, 0.0042, 0.1294], ["O", "4c", 0.1488, 0.4426, 0.9292], ["O", "4c", 0.1755, 0.188, 0.3606], ["O", "4c", 0.1991, 0.9965, 0.8825], ["O", "4c", 0.219, 0.3758, 0.6829]], "relaxed_in": "r²SCAN", "starting_structure": "a guess, made by putting other elements into another crystal's structure, and relaxing or resizing it with learned potentials"}, "values": {"band_gap_eV": 6.66, "gap_type": "direct", "valence_top_at": "Γ", "conduction_bottom_at": "Γ", "least_direct_gap_eV": 6.66, "band_gap_with_spin_orbit_eV": 6.64}, "ground_state": {"method": "r²SCAN", "program": "dft", "energy_above_hull_meV_per_atom": 0, "band_gap_eV": 5.36, "magnetic_order": "none"}, "notes_on_the_results": {"notes": ["The gap with spin–orbit coupling is HSE06's, less the 0.02 eV that the coupling takes from the gap in r²SCAN on this structure."], "on_the_method": {"known_error": "In our tests on 19 crystals other than halides to which it gave over 6 eV, HSE06 missed the measured gap, mostly an edge of absorption, by 0.65 eV on average, and was usually too narrow."}}, "run_times": {"this_property": ["HSE06 single point with band energies (32 atoms, 18 k-points, bands at 4 k-points): 43 s on 16 vCPUs (Intel Xeon).", "r²SCAN+SOC single point with band energies (32 atoms, 36 k-points, with a search for the band edges over many further k-points): 50 s on 16 vCPUs (AMD EPYC).", "Together these used 25 vCPU-minutes.", "Of these, the runs added for a study of the band edges with spin–orbit coupling (methods run: r²SCAN+SOC) used 13 vCPU-minutes.", "A calculation may also rest on runs that weren't added for it."]}}